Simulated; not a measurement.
{"formula": "LaOsN3", "space_group": "P2_1/c", "property": "Bader charges", "method": {"name": "r²SCAN, with Bader's analysis of the density", "program": "our DFT code", "known_error": "In our tests on over 100 crystals, our DFT code's and VASP's mean charges of an element differed by 0.01 e in the median, and by about 0.3 e at most, in perchlorates, where our DFT code's match a calculation with all the electrons."}, "notes": ["Sites are numbered by element in the order of the structure's list, and are given only where an element's atoms differ by 0.05 e or more.", "A Bader charge is not an oxidation state: in a salt it's usually smaller, and in an alloy it also counts how the atoms share the space.", "Our own script averages the atoms' charges, and gives any maximum of the density on a bond between two like atoms of a non-metal or metalloid to those atoms.", "The values leave out spin–orbit coupling."], "caution": "The crystal's structure or ground state is in some doubt; see the notes after the results.", "values": {"mean_charges_e": {"La": 2.04, "Os": 1.62, "N": -1.22}, "charges_of_unlike_sites_e": {"N1": -1.17, "N2": -1.25, "N3": -1.24}, "mean_basin_volumes_Å3": {"La": 19.6, "Os": 16.1, "N": 16.0}}, "structure": {"cell": {"a": 4.828, "b": 10.147, "c": 7.205, "beta": 108.72}, "sites": [["La", "4e", 0.2557, 0.1688, 0.0258], ["Os", "4e", 0.3038, 0.5713, 0.8454], ["N", "4e", 0.0211, 0.1508, 0.6633], ["N", "4e", 0.3013, 0.5859, 0.5964], ["N", "4e", 0.3954, 0.1133, 0.4042]], "relaxed_in": "r²SCAN", "starting_structure": "a calculated one from the Materials Project"}, "ground_state": {"method": "r²SCAN", "program": "our DFT code", "energy_above_hull_meV_per_atom": 198, "magnetic_order": "none"}, "notes_on_the_results": {"notes": ["The remaining notes are on the crystal's structure and ground state.", "Another structure of this formula, one from the Materials Project in space group Imma, lies 19 meV per atom below the crystal.", "In r²SCAN, a gap as narrow as this crystal's is often half the real one, or less."]}, "run_times": {"this_property": ["Our DFT code, r²SCAN single point with Bader charges (20 atoms, 120 k-points): 16 s on 16 vCPUs (Intel Xeon)."]}}